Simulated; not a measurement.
{"formula": "CaSi3", "space_group": "I4/mmm", "property": "relaxed structure and formation energy", "method": {"name": "r²SCAN", "program": "dft", "known_error": "On alloys and other crystals with few anions or none in our tests, it missed measured formation enthalpies by 0.05 eV per atom and volumes by 1.5% on average. Its competing phases and elements may have used one too. Put on one zero, their energies agreed within 0.13 meV per atom in nine of ten, but about one magnetic run in fifty ended in another state."}, "notes": ["A learned potential took the relaxation's first steps, and DFT finished it. No distortion of lower symmetry was looked for, except any that an order of spins or orbitals brings, so the crystal may be unstable against one.", "The hull is built from a list of measured and predicted phases of these elements, in the same method. Most of those were relaxed by a learned potential and then loosely by DFT, which in a few left the potential's cell as it was.", "The states at the Fermi level are averaged over about 0.1 eV.", "A label such as Ca1 counts that element's sites, in the structure's order.", "The formation energy is relative to fcc Ca and diamond Si.", "Our list of phases has no other structure of this formula, so none was compared."], "structure": {"cell": {"a": 7.215, "c": 11.397}, "sites": [["Ca", "4d", 0, 0.5, 0.25], ["Ca", "4e", 0, 0, 0.177], ["Si", "8i", 0.3353, 0, 0], ["Si", "16m", 0.188, 0.188, 0.3959]], "relaxed_in": "r²SCAN", "before_relaxation": {"source": "a calculated one from the Materials Project", "space_group": "I4/mmm", "cell": {"a": 7.26, "c": 11.342}, "sites": [["Ca", "4d", 0, 0.5, 0.25], ["Ca", "4e", 0, 0, 0.1731], ["Si", "8i", 0.3355, 0, 0], ["Si", "16m", 0.1854, 0.1854, 0.3954]]}}, "values": {"formation_energy_eV_per_atom": -0.16, "energy_above_hull_meV_per_atom": 163, "cohesive_energy_eV_per_atom": 4.18, "band_gap_eV": 0.0, "states_at_fermi_level_per_eV_per_atom": 0.28, "unenhanced_sommerfeld_coefficient_mJ_per_K2_per_mol_of_atoms": 0.66, "density_g_per_cm3": 2.78, "volume_Å3_per_atom": 18.54, "magnetic_order": "none", "dimensions_of_bonding": 3, "is_polar": false, "nearest_neighbours_Å": {"Si–Si": 2.37, "Ca–Si": 3.09}, "neighbours": {"Ca1": "12 Si (4 at 3.09 and 8 at 3.11 Å) and 4 Ca at 3.70 Å", "Ca2": "12 Si (8 at 3.15 and 4 at 3.29 Å) and 4 Ca at 3.70 Å", "Si1": "5 Si (1 at 2.38 and 4 at 2.55 Å) and 4 Ca (2 at 3.09 and 2 at 3.15 Å)", "Si2": "5 Si (1 at 2.37, 2 at 2.55 and 2 at 2.71 Å) and 4 Ca (2 at 3.11, 1 at 3.15 and 1 at 3.29 Å)"}, "lowest_mixture_of_other_formulas": [{"formula": "CaSi2", "space_group": "R-3m", "share_of_atoms": 0.75, "formation_energy_eV_per_atom": -0.431, "structure_is_from": "the Materials Project"}, {"formula": "Si", "share_of_atoms": 0.25}], "energy_above_that_mixture_meV_per_atom": 163}, "notes_on_the_results": {"notes": ["The relaxed crystal is itself among the listed phases, one from the Materials Project, and the Materials Project or the COD lists a sample in its space group.", "No moments survive from a start with parallel spins.", "Its electrons could fill whole bands, but these overlap the next by at least 1.54 eV."]}, "run_times": {"relaxation_and_ground_state": ["r²SCAN single point, 4 runs (16 atoms): from 6 s (5×5×5 k-mesh, light settings) to 15 s (7×7×7 k-mesh) on 4 vCPUs (AMD EPYC), summing to 43 s.", "r²SCAN relaxation, 2 runs (16 atoms): 7 s (128 k-points, 5 steps) and 11 s (7×7×7 k-mesh, 6 steps) on 16 vCPUs (AMD EPYC).", "r²SCAN single point with band energies (16 atoms, 144 k-points, bands at 94 k-points): 10 s on 16 vCPUs (AMD EPYC).", "Together these used 10 vCPU-minutes."]}}